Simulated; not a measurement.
{"formula": "SrNb2O4", "space_group": "Pbcm", "property": "self-trapping of a carrier as a small polaron", "of": {"carrier": "hole"}, "method": {"name": "r²SCAN supercell at one k-point, searched from several distortions in PBEsol, with the carrier's self-interaction avoided by taking its energy from an orbital of the distorted, neutral cell and its forces from a run with a twentieth of it", "program": "VASP 6.6.1, with our DFT code for the permittivities", "known_error": "In 34 cases in oxides and halides, of which only three were free holes, it agreed with measurement on whether a carrier traps itself."}, "notes": ["A starting distortion around a single atom was calculated for Nb and O, and for no other element.", "Only a few of the crystal's bonds and sites were distorted, so a trap elsewhere isn't ruled out.", "The remaining notes are on the crystal's structure and ground state.", "The gap in r²SCAN is typically 20 to 30% too narrow, by our tests."], "structure": {"cell": {"a": 5.092, "b": 12.537, "c": 5.879}, "sites": [["Sr", "4d", 0.1987, 0.0036, 0.25], ["Nb", "4c", 0.3454, 0.25, 0], ["Nb", "4d", 0.1572, 0.7472, 0.25], ["O", "4d", 0.4876, 0.6461, 0.25], ["O", "4d", 0.4886, 0.8507, 0.25], ["O", "8e", 0.0093, 0.1445, 0.5044]], "relaxed_in": "r²SCAN", "starting_structure": "a calculated one from the Materials Project"}, "values": {"trapping_energy_eV": 0.0}, "ground_state": {"method": "r²SCAN", "program": "our DFT code", "energy_above_hull_meV_per_atom": 0, "magnetic_order": "none"}, "notes_on_the_results": {"notes": ["The supercell has 112 atoms, and its images lie 11.8 Å apart. In that cell, at one mean-value k-point, away from Γ, VASP relaxed six starting distortions with PBEsol, in which none bound the hole, and then the likeliest of them with r²SCAN. In r²SCAN, at that k-point, the undistorted cell's highest filled orbital is 73% on Nb and 25% on O, counting only what lies within spheres about the atoms.", "No self-trapped hole was found. From the likeliest starting structure it spread too far to count as localised in both functionals, even when the forces that it exerts on the atoms were artificially increased. So the trapping energy is given as 0. A large polaron, wider than the cell, isn't ruled out."]}, "run_times": {"this_property": ["Our DFT code, r²SCAN single point (28 atoms, 24 k-points): 16 s on 4 vCPUs (Intel Xeon 6975P-C).", "Our DFT code, r²SCAN DFPT Γ-point phonons, permittivity and Born charges with their ground state (28 atoms, 48 k-points, further k-points of its own for the field's response): 2.4 min on 16 vCPUs (AMD EPYC).", "pydefect, finite-size charge corrections: 4 s on 4 vCPUs (AMD EPYC)."]}}